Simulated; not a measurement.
{"formula": "K2TlAlO4", "space_group": "I-4", "property": "effective masses", "method": {"name": "r²SCAN without spin–orbit coupling or phonons, as the bare bands' conductivity masses, averaged over each edge's carriers at 300 K", "program": "The DFT code and BoltzTraP2 26.3.1", "known_error": "We have no test on bands as narrow as its holes', whose masses depend strongly on the functional, and whose real carriers often hop as small polarons, while in our tests the electrons' masses of 12 semiconductors were 8% off HSE06's."}, "notes": ["A carrier's mass is the harmonic mean over directions.", "The distance to the next band is the least at one k-point, among the states within 0.1 eV of the edge.", "Coordinates of k are in the reciprocal axes of the conventional cell.", "The remaining notes are on the crystal's structure and ground state.", "The gap in r²SCAN is typically 20 to 30% too narrow, by our tests."], "values": {"electron_mass_mₑ": 0.55, "electron_masses_by_direction_mₑ": {"in the ab plane": 0.56, "along c": 0.52}, "electron_density_of_states_mass_mₑ": 0.53, "effective_density_of_conduction_states_at_300_K_per_cm3": 9.7e+18, "conduction_bottom_at": "Γ", "distance_to_the_next_conduction_band_eV": 4.41, "hole_mass_mₑ": 12, "hole_masses_by_direction_mₑ": {"in the ab plane": 9.9, "along c": 26}, "hole_density_of_states_mass_mₑ": 27, "effective_density_of_valence_states_at_300_K_per_cm3": 3.4e+21, "valence_top_at": "near k = (0.29, 0.58, 0.25)", "distance_to_the_next_valence_band_eV": 0.11}, "structure": {"cell": {"a": 5.856, "c": 7.684}, "sites": [["K", "2a", 0, 0, 0], ["K", "2c", 0, 0.5, 0.25], ["Tl", "2b", 0, 0, 0.5], ["Al", "2d", 0, 0.5, 0.75], ["O", "8g", 0.1489, 0.2851, 0.6333]], "relaxed_in": "r²SCAN", "starting_structure": "a calculated one from the Alexandria database"}, "ground_state": {"method": "r²SCAN", "program": "dft", "energy_above_hull_meV_per_atom": 75, "magnetic_order": "none"}, "run_times": {"this_property": ["r²SCAN single point with band energies, 3 runs (8 atoms, 4×4×4 k-mesh): from 10 s (bands at 1 k-point) to 18 s (bands at 60 k-points) on 4 vCPUs (Intel Xeon), summing to 44 s.", "r²SCAN single point with band energies, 3 runs (8 atoms, 4×4×4 k-mesh): from 8 s (bands at 299 k-points) to 16 s (bands at 320 k-points) on 16 vCPUs (Intel Xeon), summing to 37 s.", "BoltzTraP2, band interpolation and Boltzmann transport (8 atoms, 4 bands, 410 irreducible k-points): 7 s on 4 vCPUs (AMD EPYC).", "Together these used 13 vCPU-minutes."]}}